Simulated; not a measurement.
{"formula": "ZrTi4N2", "space_group": "R-3m", "property": "phonon-limited electrical resistivity", "method": {"name": "An attempt at harmonic phonons and their coupling to each spin's electrons by linear response in PBEsol, without spin–orbit coupling", "program": "dft", "known_error": "It leaves out magnons and disorder of the spins, and in our tests it gave 0.24 to 0.79 times the measured resistivities of seven magnets that are ordered at 300 K, and Fe's current a polarisation of 21%, against 77% measured in a film (arXiv:2412.20531)."}, "notes": ["It's in PBEsol since we don't run r²SCAN's linear response on magnets."], "caution": "The crystal's structure or ground state is in some doubt; see the notes after the results.", "structure": {"cell": {"a": 3.007, "c": 37.356}, "sites": [["Zr", "3a", 0, 0, 0], ["Ti", "6c", 0, 0, 0.1334], ["Ti", "6c", 0, 0, 0.4053], ["N", "6c", 0, 0, 0.2312]], "relaxed_in": "r²SCAN", "starting_structure": "a calculated one from the Alexandria database"}, "values": {"resistivity_300K_microohm_cm": null}, "ground_state": {"method": "r²SCAN", "program": "dft", "energy_above_hull_meV_per_atom": 102, "magnetic_order": "antiferromagnetic", "kind_of_order_is_decided_in_this_method": false}, "notes_on_the_results": {"notes": ["No value is given. PBEsol loses its moments, so the response would be of another state than the ground state's. Either state may be the real one.", "The remaining notes are on the crystal's structure and ground state.", "The magnetic order is undecided, since the lowest states are too close to rank with confidence. DFT often gives a metal weak moments that the real one lacks, so this one's may not be real."]}, "run_times": {"this_property": ["PBEsol single point, 2 runs (14 atoms): 11 s (64 k-points, spin-polarised) and 20 s (625 k-points) on 4 vCPUs (Intel Xeon).", "PBEsol single point (14 atoms, 625 k-points, spin-polarised): 17 s on 16 vCPUs (Intel Xeon).", "PBEsol relaxation (14 atoms, 256 k-points, 6 steps): 11 s on 16 vCPUs (Intel Xeon).", "Together these used 9.5 vCPU-minutes."]}}